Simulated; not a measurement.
{"formula": "Ag2In2SeS3", "space_group": "C2", "property": "point defect", "of": {"defect": "Sn on In's site"}, "method": {"name": "DD-RSH-CAM supercell at one k-point, with the atoms held where r²SCAN+rVV10 left them after a search in PBEsol, and corrected for its size", "program": "VASP 6.6.1, with our DFT code for the band gap and the permittivities, and pydefect 0.10.1 for the correction", "known_error": "Seventeen donors' levels were 0.19 eV from measured ones on average, but the six deeper than 0.1 eV were 0.4 off and the worst 1.7."}, "notes": ["Charges from +1 to −1 were calculated, in a supercell of 48 atoms whose images lie 10.9 Å apart. There, at one mean-value k-point, away from Γ, VASP relaxed nine defect structures with PBEsol, and then, with r²SCAN+rVV10, the best at each charge that the defect held. A relaxation stops, often at its first step in the second functional, once it is predicted to gain under 4 meV more in the first or 8 meV in the second, and that gain is counted. One that runs out of steps may have up to 50 meV left. The size correction (after Kumagai and Oba) uses a static permittivity of 9.8 to 10.5 by axis.", "Only the nearest neighbours are listed, so longer bonds may be left out.", "The remaining notes are on the crystal's structure and ground state.", "r²SCAN+rVV10 puts Cu's and Ag's filled d levels too high, so such a compound's gap is typically 0.6 to 1.1 eV too narrow, and can close."], "caution": "Some of these results are doubtful; see the notes after them.", "structure": {"cell": {"a": 12.827, "b": 5.879, "c": 5.974, "beta": 117.4}, "sites": [["Ag", "4c", 0.1346, 0, 0.8647], ["In", "4c", 0.1251, 0.4866, 0.377], ["Se", "2a", 0, 0.7459, 0], ["S", "2b", 0, 0.2502, 0.5], ["S", "4c", 0.2479, 0.2338, 0.2631]], "relaxed_in": "r²SCAN+rVV10", "starting_structure": "a calculated one from the Open Quantum Materials Database"}, "values": {"host_band_gap_eV": 1.78, "stable_charges": [1, 0], "further_charges_may_be_stable": true, "transition_levels": [{"charges": "+1/0", "above_valence_band_eV": null, "below_conduction_band_eV": null}]}, "ground_state": {"method": "r²SCAN+rVV10", "program": "our DFT code", "energy_above_hull_meV_per_atom": 7, "magnetic_order": "none"}, "notes_on_the_results": {"notes": ["VASP then ran DD-RSH-CAM on three of the defect's structures and on the perfect cell, with the atoms held. Those are the states that were stable in r²SCAN or might become so, and the hybrid hasn't tested any other charge. The valence-band top is the perfect cell's highest level, moved by r²SCAN's step from its k-point to the true top, and the gap of 1.8 eV is DD-RSH-CAM's by our DFT code. DD-RSH-CAM's share of exact exchange falls from 100% at short range to 14% at long range, which is the inverse of the crystal's electronic permittivity, and is half way between at 0.4 Å.", "As the Fermi level rises through the gap, the defect's charge goes from +1 to 0. (+1/0) isn't settled: at a charge of 0, the search for a trapped electron found only one that has at most a quarter of its orbital on any one atom, and whose depth this method can't give. It isn't known whether the defect can turn negative.", "Counting from the valence-band top, the study from r²SCAN+rVV10's energies, in HSE06's gap of 1.3 eV, has (+1/0) not settled.", "At a charge of +1, it has 3 S at 2.43 Å and 1 Se at 2.55 Å, where In had 3 S at 2.48 Å and 1 Se at 2.58 Å.", "These further numbers aren't settled. By DD-RSH-CAM's own states, at +1, 0 and −1, (+1/0) lies 0.09 eV inside the conduction band."]}, "run_times": {"this_property": ["Our DFT code, r²SCAN DFPT permittivity and Born charges with their ground state (8 atoms, 200 k-points, further k-points of its own for the field's response): 87 s on 16 vCPUs (AMD EPYC).", "Our DFT code, RPA@r²SCAN dielectric matrix at one q-point with its ground state (8 atoms, 4 k-points, 834 empty bands, 150 eV screening cutoff): 19 s on 16 vCPUs (AMD EPYC).", "Our DFT code, DD-RSH-CAM single point (8 atoms, 75 k-points): 96 s on 16 vCPUs (AMD EPYC).", "Our DFT code, DD-RSH-CAM's screened stand-in single point with band energies (8 atoms, 75 k-points, bands at 1 k-point): 1.9 min on 16 vCPUs (AMD EPYC).", "Our DFT code, r²SCAN single point, 2 runs (8 atoms): 11 s (48 k-points) and 28 s (200 k-points) on 4 vCPUs (AMD EPYC).", "Our DFT code, r²SCAN single point with band energies (8 atoms, 128 k-points, bands at 194 k-points): 14 s on 16 vCPUs (AMD EPYC).", "Our DFT code, r²SCAN single point with band energies, 2 runs (8 atoms): 16 s (128 k-points, bands at 5 k-points) and 19 s (5×5×5 k-mesh, bands at 4 k-points) on 4 vCPUs (AMD EPYC).", "Our DFT code, HSE06 single point with band energies (8 atoms, 75 k-points, bands at 1 k-point): 1.7 min on 16 vCPUs (AMD EPYC).", "Our DFT code, r²SCAN DFPT Γ-point phonons, permittivity and Born charges with their ground state (8 atoms, 200 k-points, further k-points of its own for the field's response): 1.9 min on 16 vCPUs (AMD EPYC).", "pydefect, finite-size charge corrections, 15 runs: 2 to 3 s each on 4 vCPUs (AMD EPYC), summing to 38 s.", "Its runs, timed or not, include those on the perfect crystal, and the semilocal search for the defect's structures."]}}